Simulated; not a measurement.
{"formula": "Y6InAl", "space_group": "P4/mmm", "property": "magnetic moments under pressure", "method": {"name": "r²SCAN, from cells of slightly less and more volume with the shape and atoms relaxed, at 0 K", "program": "dft", "known_error": "In our tests of r²SCAN on three strongly magnetic metals, the net moment's fall with pressure was within 12% of the measured one in two of them, but three times too small in YFe₂, and in 29 crystals whose d ln m/d ln V was 1 or more, another meta-GGA found no magnetic order in half, and typically differed by a factor of two in the rest."}, "notes": ["The remaining notes are on the crystal's structure and ground state.", "r²SCAN can give a metal moments that are too large, or that the real one lacks, and can choose the wrong order."], "structure": {"cell": {"a": 4.837, "c": 9.67}, "sites": [["Y", "1a", 0, 0, 0], ["Y", "1b", 0, 0, 0.5], ["Y", "4i", 0, 0.5, 0.2547], ["In", "1c", 0.5, 0.5, 0], ["Al", "1d", 0.5, 0.5, 0.5]], "relaxed_in": "r²SCAN", "starting_structure": "a calculated one from the Alexandria database"}, "values": {"log_moment_slope_with_log_volume": 1.22, "hydrostatic_bulk_modulus_GPa": 49.0}, "ground_state": {"method": "r²SCAN", "program": "dft", "energy_above_hull_meV_per_atom": 54, "magnetic_order": "ferromagnetic"}, "notes_on_the_results": {"notes": ["With 2% less and more volume (steps of 0.02 in ln V), and the shape and atoms relaxed, in the same magnetic order, the pressure changes by +1.01 and −0.95 GPa, which is a bulk modulus of 49.0 GPa. Each 1% of volume changes a by 0.34% and c by 0.33%.", "The integral of the spin density's size, which is 0.45 μB per atom, changes by −2.57% when squeezed and by +2.33% when stretched, so d ln m/d ln V is 1.22. The net moment changes by −0.075 and +0.068 μB per formula unit."]}, "run_times": {"this_property": ["r²SCAN relaxation in a fixed cell, 5 runs (8 atoms, 384 k-points, spin-polarised): from 14 s to 24 s (both of those: 1 step) on 16 vCPUs (AMD EPYC), summing to 85 s."]}}